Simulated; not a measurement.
{"formula": "TlSe", "space_group": "I4/mcm", "property": "relaxed structure and ground state", "method": {"name": "vdW-DF3-opt2", "program": "VASP 6.6.1", "in_general": "The crystal is relaxed with density functional theory in VASP, a plane-wave PAW code, using vdW-DF3-opt2, a nonlocal van der Waals functional, with spin. DFT starts from a learned potential's guess (PET-MAD or PET-OMat) where that lies near the starting structure, and from the starting structure too where the guess goes far. A few collinear magnetic orders are tried wherever a moment survives, and the relaxation keeps the starting symmetry unless such an order lowers it. All this is at 0 K, for perfectly ordered crystals, without zero-point energy, spin–orbit coupling or a Hubbard U. VASP gives the energies, forces and stresses, and our own optimiser moves the atoms and the cell, with the stress corrected for the finite cutoff."}, "values": {"volume_Å3_per_atom": 28.4, "density_g_per_cm3": 8.28, "formation_energy_eV_per_atom": -0.258, "band_gap_eV": 0.0, "magnetic_order": "none"}, "structure": {"cell": {"a": 8.024, "c": 7.058}, "sites": [["Tl", "4a", 0, 0, 0.25], ["Tl", "4b", 0, 0.5, 0.25], ["Se", "8h", 0.1835, 0.6835, 0]], "relaxed_in": "vdW-DF3-opt2", "starting_structure": "a measured one from the Crystallography Open Database", "before_relaxation": {"space_group": "I4/mcm", "cell": {"a": 8.02, "c": 6.971}, "sites": [["Tl", "4a", 0, 0, 0.25], ["Tl", "4b", 0, 0.5, 0.25], ["Se", "8h", 0.1784, 0.6784, 0]]}}, "measured": ["Measured at an unlisted temperature: a = 8.020 Å and c = 6.971 Å (Bradtmöller et al., Zeitschrift für anorganische und allgemeine Chemie 620, 1073, 1994; COD 1523293). The relaxed volume is 1.4% larger. In the measured cell, the relaxed fractional coordinates put every atom within 0.06 Å of its measured place."], "notes_on_the_results": {"notes": ["Relaxed TlSe: space group I4/mcm, 8 atoms in the primitive cell, 28.40 Å³ per atom, 8.28 g/cm³", "Neighbours: Tl1 has 8 Se at 3.43 Å and 2 Tl at 3.53 Å. Tl2 has 4 Se at 2.73 Å [TlSe₄ tetrahedron, angles 99 to 115°]. Se has 6 Tl (2 at 2.73 and 4 at 3.43 Å, the nearest two 81° apart).", "Formation energy: −0.258 eV per atom, from hcp Tl (space group P6_3/mmc) and trigonal Se (space group P3_121).", "Magnetism: no moments survive from a start with parallel spins.", "Band gap (vdW-DF3-opt2): none, as the valence and conduction bands overlap, by at least 0.23 eV. The density of states at the Fermi level, averaged over about 0.1 eV, is 0.05 per eV per atom."]}, "run_times": {"this_calculation": ["VASP, vdW-DF3-opt2 single point (8 atoms, 3×3×3 k-mesh, spin-polarised, light settings): 31 s on 16 vCPUs (AMD EPYC).", "The learned potential PET-OMat, finite-difference Hessian to precondition DFT's relaxation, 2 runs (8 atoms): 9 to 10 s each on 4 vCPUs (AMD EPYC).", "VASP, vdW-DF3-opt2 relaxation, 2 runs (8 atoms): 96 s (5×5×5 k-mesh, 3 steps) and 97 s (45 k-points, 4 steps) on 16 vCPUs (AMD EPYC).", "VASP, vdW-DF3-opt2 single point with band energies (8 atoms, 5×5×5 k-mesh, bands at 255 k-points): 2.5 min on 16 vCPUs (AMD EPYC).", "Together these used 1.7 vCPU-hours."]}}